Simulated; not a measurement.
{"formula": "C16H24Br2O8", "space_group": "P-1", "property": "band gap", "method": {"name": "HSE06, without phonons or spin–orbit coupling, but for the values that name the coupling", "program": "dft", "known_error": "In our tests on crystals of molecules or rare-gas atoms, HSE06's gap was 2 to 4.6 eV narrower than our G₀W₀'s and 3.8 narrower than one measured band gap, though 0.3 above one edge of absorption."}, "notes": ["Coordinates of k are in the reciprocal axes of the conventional cell."], "values": {"band_gap_eV": 4.16, "gap_type": "indirect, but nearly direct", "valence_top_at": "zone-boundary point k = (0.5, 0, −0.5)", "conduction_bottom_at": "zone-boundary point k = (0.5, −0.5, 0)", "least_direct_gap_eV": 4.17, "least_direct_gap_at": "zone-boundary point k = (0.5, 0, 0)", "band_gap_with_spin_orbit_eV": 4.16}, "structure": {"cell": {"a": 7.581, "b": 7.99, "c": 8.943, "alpha": 115.59, "beta": 97.42, "gamma": 98.96}, "sites": [["C", "2i", 0.073, 0.0355, 0.1638], ["C", "2i", 0.099, 0.0851, 0.9215], ["C", "2i", 0.1765, 0.1222, 0.0868], ["C", "2i", 0.1649, 0.5933, 0.3673], ["C", "2i", 0.2071, 0.1863, 0.8436], ["C", "2i", 0.2783, 0.6877, 0.9614], ["C", "2i", 0.2992, 0.4903, 0.8514], ["C", "2i", 0.3642, 0.6858, 0.4539], ["H", "2i", 0.0819, 0.6979, 0.4116], ["H", "2i", 0.1148, 0.4756, 0.3943], ["H", "2i", 0.1341, 0.691, 0.9444], ["H", "2i", 0.1473, 0.5376, 0.2299], ["H", "2i", 0.2426, 0.4409, 0.7169], ["H", "2i", 0.3337, 0.7332, 0.0955], ["H", "2i", 0.3517, 0.788, 0.9255], ["H", "2i", 0.3482, 0.8849, 0.6762], ["H", "2i", 0.4201, 0.2209, 0.2472], ["H", "2i", 0.4177, 0.7966, 0.4193], ["H", "2i", 0.4406, 0.477, 0.8664], ["H", "2i", 0.4473, 0.5806, 0.4166], ["O", "2i", 0.1939, 0.3653, 0.9057], ["O", "2i", 0.2968, 0.1149, 0.7392], ["O", "2i", 0.3431, 0.2398, 0.1584], ["O", "2i", 0.3906, 0.7667, 0.6354], ["Br", "2i", 0.1732, 0.0774, 0.3852]], "relaxed_in": "r²SCAN+rVV10", "starting_structure": "a measured one from the Crystallography Open Database"}, "ground_state": {"method": "r²SCAN+rVV10", "program": "dft", "energy_above_hull_meV_per_atom": 201, "band_gap_eV": 3.32, "magnetic_order": "none"}, "notes_on_the_results": {"notes": ["Spin–orbit coupling doesn't change the gap in r²SCAN on this structure, and so is taken not to change HSE06's.", "The remaining notes are on the crystal's structure and ground state.", "Its volume ends 6% smaller than in the measured structure from which it began. The calculation leaves out thermal and zero-point expansion."]}, "run_times": {"this_property": ["HSE06 single point with band energies (50 atoms, 12 k-points, bands at 6 k-points): 21 s on 16 vCPUs (AMD EPYC).", "r²SCAN single point, 2 runs (50 atoms): 8 s (3×3×3 k-mesh) and 15 s (96 k-points) on 16 vCPUs (AMD EPYC).", "r²SCAN single point with band energies, 3 runs (50 atoms, 3×3×3 k-mesh): from 10 s (bands at 15 k-points) to 18 s (bands at 94 k-points) on 16 vCPUs (AMD EPYC), summing to 39 s.", "r²SCAN+SOC single point with band energies (50 atoms, 3×3×3 k-mesh, with a search for the band edges over many further k-points): 37 s on 16 vCPUs (Intel Xeon).", "Together these used 32 vCPU-minutes.", "Of these, the runs added for a study of the band edges with spin–orbit coupling (methods run: r²SCAN, r²SCAN+SOC) used 26 vCPU-minutes.", "A calculation may also rest on runs that weren't added for it."]}}